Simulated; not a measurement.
{"formula": "Y3Au5Al6", "space_group": "Pmmn", "property": "Mössbauer parameters", "of": {"nucleus": "197Au"}, "method": {"name": "r²SCAN", "program": "dft", "known_error": "Those of linear gold(I) were 11 to 38% too small, and those of square-planar gold(III) up to 1.9 mm/s off, most of all where the measured one is near zero."}, "notes": ["Spin–orbit coupling is left out, which can move the gradients at and beside Au. In our tests it moved some heavy elements' by next to nothing, and Bi's in Bi₂Se₃ by over half.", "Where the asymmetry is near 1, the signs and Vzz's axis say little.", "The line was fitted to shifts from −1.47 to +2.45 mm/s, so one outside that range may be further off."], "caution": "Some of these results are doubtful; see the notes after them.", "structure": {"origin_choice": 2, "cell": {"a": 4.304, "b": 12.867, "c": 9.611}, "sites": [["Y", "2a", 0.25, 0.25, 0.2499], ["Y", "4e", 0.25, 0.5545, 0.2445], ["Au", "2a", 0.25, 0.25, 0.7977], ["Au", "4e", 0.25, 0.1295, 0.5312], ["Au", "4e", 0.25, 0.5935, 0.8647], ["Al", "2b", 0.25, 0.75, 0.0356], ["Al", "2b", 0.25, 0.75, 0.4288], ["Al", "4e", 0.25, 0.0956, 0.9833], ["Al", "4e", 0.25, 0.5714, 0.5928]], "relaxed_in": "r²SCAN", "starting_structure": "a calculated one from the Alexandria database"}, "values": {"sites": {"Au1": {"isomer_shift_mm_per_s": null, "quadrupole_splitting_mm_per_s": -0.95, "Vzz_1e21_V_per_m2": -7.9, "asymmetry": 0.93, "Vzz_axis": "along b"}, "Au2": {"isomer_shift_mm_per_s": null, "quadrupole_splitting_mm_per_s": 1.45, "Vzz_1e21_V_per_m2": 11.9, "asymmetry": 0.98}, "Au3": {"isomer_shift_mm_per_s": null, "quadrupole_splitting_mm_per_s": 1.13, "Vzz_1e21_V_per_m2": 9.6, "asymmetry": 0.83, "Vzz_axis": "at 66° to its shortest bond (to Al)"}}}, "ground_state": {"method": "r²SCAN", "program": "dft", "energy_above_hull_meV_per_atom": 7, "magnetic_order": "none"}, "notes_on_the_results": {"notes": ["The parameters are for atoms at rest. Velocities are for the γ ray of 77.3 keV. The splitting has the sign of eQVzz, for the ground level's tabulated quadrupole moment Q of +547 mb (Stone, IAEA, INDC(NDS)-0833, 2021). A site's number counts its element's sites in the structure's order.", "At Au1 the isomer shift comes out as +3.24 mm/s.", "At Au2 the isomer shift comes out as +4.47 mm/s.", "At Au2, a coarser mesh of k-points changes the quadrupole splitting by 0.09 mm/s.", "At Au2 the asymmetry is so near 1 that the quadrupole splitting and Vzz have no sign.", "At Au3 the isomer shift comes out as +5.15 mm/s.", "By Löwdin's projections in the DFT code, Au1's d orbitals hold 9.55 electrons, and dxy + dx²−y² − (dxz + dyz)/2 − dz² is −0.01, with z along the axis of Vzz; Au2's d orbitals hold 9.54 electrons, and dxy + dx²−y² − (dxz + dyz)/2 − dz² is −0.01, with z along the axis of Vzz; Au3's d orbitals hold 9.51 electrons, and dxy + dx²−y² − (dxz + dyz)/2 − dz² is −0.03, with z along the axis of Vzz. These counts move charge from anions to cations, so they compare only between sites with like neighbours, and to about 0.03 electron. A positive imbalance makes Vzz more positive, but uneven p orbitals, which aren't counted, often outweigh it.", "The isomer shift is against a source in Pt, from the density at the nucleus by a straight line that is fitted to the measured shifts of 12 sites. It misses those by nearly a fifth of their range, so the shift isn't given as a value."]}, "run_times": {"this_property": ["r²SCAN single point with electric field gradients (28 atoms, 192 k-points): 69 s on 4 vCPUs (Intel Xeon).", "r²SCAN single point with electric field gradients on a coarser k-mesh as a check (28 atoms, 120 k-points): 60 s on 4 vCPUs (Intel Xeon).", "r²SCAN single point (28 atoms, 162 k-points): 19 s on 16 vCPUs (AMD EPYC).", "Together these used 14 vCPU-minutes."]}}